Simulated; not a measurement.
{"formula": "C13H19N3O5", "space_group": "P2_1", "property": "orbital make-up of the electronic states", "method": {"name": "r²SCAN+rVV10, with Löwdin's projections of the states", "program": "our DFT code", "known_error": "In our tests on 61 crystals, our DFT code and VASP agreed within 0.05 eV on a centre and 1 point on a share nine times in ten, but another choice of orbitals often changes a share by 10 to 60% of itself, and typically moves a centre by 0.1 eV, or by 0.3 for an early metal's d and 0.7 for a metal's p."}, "notes": ["Our DFT code projects the states on free atoms' orbitals, made orthogonal by Löwdin's method, and our own script averages over energy, so counts and shares are approximate.", "A shell's centre is the mean energy of the middle 80% of its filled states, over all its element's atoms, and its marks are the means around their 10% and 90% points. Its count includes its share of the bonds, so a formally empty shell has one too.", "Energies are from the valence-band top, and states are counted down to −12 eV. A shell may have gaps between its marks, so its centre is a mean and needn't be a level. Weight in a distant band can pull a mark far out, and the centre too.", "The shares of the highest filled and the lowest empty state are means over any states that are degenerate with them. Those within 0.3 eV can differ, since a flatter band nearby can outweigh that state.", "The rest of the states lies in shells that aren't named, such as most elements' outer s, or in no orbital, as between the atoms.", "The remaining notes are on the crystal's structure and ground state.", "In a crystal of molecules, the gap in r²SCAN+rVV10 was typically 35 to 45% narrower than by G₀W₀ in our tests."], "caution": "Some of these results are doubtful; see the notes after them.", "structure": {"cell": {"a": 5.677, "b": 7.917, "c": 14.778, "beta": 94.55}, "sites": [["C", "2a", -0.0014, -0.0058, 0.1445], ["C", "2a", -0.0064, 0.0125, 0.0511], ["C", "2a", 0.0042, 0.9003, 0.7554], ["C", "2a", 0.0827, 0.0172, 0.8351], ["C", "2a", 0.1654, 0.5, 0.3113], ["C", "2a", 0.1858, 0.9107, 0.1939], ["C", "2a", 0.1783, 0.9433, 1.0053], ["C", "2a", 0.1999, 0.7068, 0.6568], ["C", "2a", 0.2298, 0.9369, 0.9118], ["C", "2a", 0.3718, 0.8422, 0.1508], ["C", "2a", 0.3646, 0.858, 0.0567], ["C", "2a", 0.4339, 0.6654, 0.6189], ["C", "2a", 0.439, 0.8491, 0.9103], ["H", "2a", 0.0772, 0.5696, 0.1395], ["H", "2a", 0.0924, 0.2922, 0.2202], ["H", "2a", 0.0923, 0.9543, 0.5439], ["H", "2a", 0.1522, 0.5778, -0.0143], ["H", "2a", 0.1457, 0.5446, 0.82], ["H", "2a", 0.0849, 0.968, 0.4404], ["H", "2a", 0.1812, 0.8971, 0.2667], ["H", "2a", 0.1745, 0.1252, 0.8072], ["H", "2a", 0.178, 0.1848, 0.6198], ["H", "2a", 0.2885, 0.5961, 0.4888], ["H", "2a", 0.3377, 0.4334, 0.5644], ["H", "2a", 0.3624, 0.9069, 0.7199], ["H", "2a", 0.3354, 0.232, 0.9878], ["H", "2a", 0.4487, 0.1702, 0.6486], ["H", "2a", 0.4482, 0.1056, 0.3285], ["H", "2a", 0.4589, 0.3169, 0.1458], ["H", "2a", 0.5139, 0.7761, 0.189], ["H", "2a", 0.4368, 0.0191, 0.4823], ["H", "2a", 0.4802, 0.28, 0.4024], ["O", "2a", 0.0193, 0.6226, 0.6383], ["O", "2a", 0.0879, 0.56, 0.3822], ["O", "2a", 0.1705, 0.9111, 0.4919], ["O", "2a", 0.3285, 0.2433, 0.6172], ["O", "2a", 0.372, 0.5206, 0.2889], ["N", "2a", 0.209, 0.8388, 0.7131], ["N", "2a", 0.3997, 0.5488, 0.5416], ["N", "2a", 0.4826, 0.3009, 0.0035]], "relaxed_in": "r²SCAN+rVV10", "starting_structure": "a measured one from the Crystallography Open Database"}, "values": {"filled_shells": {"C 2p": {"electrons_per_atom": 2.6, "centre_eV": -5.51, "lower_mark_eV": -9.6, "upper_mark_eV": -1.4}, "H 1s": {"electrons_per_atom": 0.5, "centre_eV": -6.92, "lower_mark_eV": -10.0, "upper_mark_eV": -3.9}, "O 2p": {"electrons_per_atom": 4.8, "centre_eV": -4.37, "lower_mark_eV": -8.4, "upper_mark_eV": -1.9}, "N 2p": {"electrons_per_atom": 3.6, "centre_eV": -6.99, "lower_mark_eV": -10.4, "upper_mark_eV": -2.0}}, "shares_within_0.3_eV_of_the_valence_band_top_percent": {"C 2p": 80, "N 2p": 16, "H 1s": 2, "O 2p": 1, "the rest": 1}, "shares_within_0.3_eV_of_the_conduction_band_bottom_percent": {"C 2p": 87, "N 2p": 3, "H 1s": 2, "O 2p": 2, "the rest": 6}, "shares_of_the_highest_filled_state_percent": {"C 2p": 77, "N 2p": 19, "H 1s": 2, "O 2p": 1, "the rest": 1}, "shares_of_the_lowest_empty_state_percent": {"C 2p": 88, "N 2p": 3, "H 1s": 2, "O 2p": 1, "the rest": 6}}, "ground_state": {"method": "r²SCAN+rVV10", "program": "our DFT code", "energy_above_hull_meV_per_atom": 123, "magnetic_order": "none"}, "notes_on_the_results": {"notes": ["What a shell has below the lowest energy that is counted, as in the 2s bands of N, O and F, is left out, so its count can be short. That limit may run through a band here, so the marks and centres of H 1s and N 2p may depend on it.", "The remaining notes are on the crystal's structure and ground state.", "Its volume ends 7% smaller than in the measured structure from which it began. The calculation leaves out thermal and zero-point expansion."]}, "run_times": {"this_property": ["Our DFT code, r²SCAN+rVV10 single point with density of states (80 atoms, 60 k-points, 280-point k-mesh for the density of states): 3.4 min on 16 vCPUs (AMD EPYC)."]}}